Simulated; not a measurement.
{"formula": "BaMn2V2O8", "space_group": "I4_1/acd", "property": "electric field gradients and quadrupole couplings", "method": {"name": "r²SCAN+U (U = 1.7 eV on Mn and 1 eV on V)", "program": "dft", "known_error": "In our tests on 74 crystals, none a known magnet or with a U, 83 quadrupole couplings lay typically 10% from the measured ones, but small ones can be far off, and in four salts with nearly degenerate d orbitals Fe's Mössbauer splittings were mostly 1.6 to 3 times too large."}, "notes": ["The gradients are for atoms at rest. Vzz is the tensor's principal value of largest size. A coupling is the size of eQVzz/h, for the isotope's tabulated quadrupole moment Q (Stone, IAEA, INDC(NDS)-0833, 2021). A site's number counts its element's sites in the structure's order.", "The gradients are those of the magnetic state, whose order, uneven filling of the orbitals or slight distortion can give a site a gradient or an asymmetry that the structure's symmetry forbids. Where it makes a site's atoms differ, the largest is given. An NQR line leaves out the hyperfine field of that order, which would split it.", "The remaining notes are on the crystal's structure and ground state.", "In our tests on oxides of divalent Mn or Ni, the gap in r²SCAN with a U was mostly too narrow, by up to 1.8 eV.", "r²SCAN+U can choose the wrong magnetic order, or give one to a crystal that really has none."], "caution": "Some of these results are doubtful; see the notes after them.", "values": {"sites": {"Ba": {"Vzz_1e21_V_per_m2": -1.07, "asymmetry": 0.0, "isotope": "137Ba", "quadrupole_coupling_size_MHz": 6.1, "highest_NQR_line_MHz": 3.05}, "Mn": {"Vzz_1e21_V_per_m2": 1.47, "asymmetry": 0.76, "isotope": "55Mn", "quadrupole_coupling_size_MHz": 11.8, "highest_NQR_line_MHz": 3.24}, "V": {"Vzz_1e21_V_per_m2": -1.2, "asymmetry": 0.95, "Vzz_axis": "at 66° to its shortest bond (to O)", "isotope": "51V", "quadrupole_coupling_size_MHz": 1.51, "highest_NQR_line_MHz": 0.293}, "O1": {"Vzz_1e21_V_per_m2": 2.35, "asymmetry": 0.15, "isotope": "17O", "quadrupole_coupling_size_MHz": 1.45, "highest_NQR_line_MHz": 0.434}, "O2": {"Vzz_1e21_V_per_m2": 3.1, "asymmetry": 0.75, "isotope": "17O", "quadrupole_coupling_size_MHz": 1.92, "highest_NQR_line_MHz": 0.529}}}, "structure": {"origin_choice": 2, "cell": {"a": 12.613, "c": 8.651}, "sites": [["Ba", "8a", 0, 0.25, 0.375], ["Mn", "16f", 0.1688, 0.4188, 0.125], ["V", "16e", 0.0788, 0, 0.25], ["O", "32g", 0.0015, 0.0879, 0.657], ["O", "32g", 0.1554, 0.0722, 0.3796]], "relaxed_in": "r²SCAN+U (U = 1.7 eV on Mn and 1 eV on V)", "starting_structure": "a measured one from the Crystallography Open Database"}, "ground_state": {"method": "r²SCAN+U", "program": "dft", "energy_above_hull_meV_per_atom": 0, "magnetic_order": "antiferromagnetic"}, "notes_on_the_results": {"notes": ["By Löwdin's projections, V's d orbitals hold 3.25 electrons, and dxy + dx²−y² − (dxz + dyz)/2 − dz² is +0.01, with z along the axis of Vzz. These counts move charge from anions to cations, so they compare only between sites with like neighbours, and to about 0.03 electron. A positive imbalance makes Vzz more positive, but uneven p orbitals, which aren't counted, often outweigh it.", "Where the asymmetry is near 1, Vzz's sign and axis say little."]}, "run_times": {"this_property": ["r²SCAN+U single point with electric field gradients (52 atoms, 81 k-points, spin-polarised): 2.2 min on 16 vCPUs (AMD EPYC).", "r²SCAN+U single point (52 atoms, 81 k-points, spin-polarised): 2.7 min on 16 vCPUs (AMD EPYC).", "Together these used 78 vCPU-minutes."]}}